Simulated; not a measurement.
{"formula": "CuSnH2F8", "space_group": "P-1", "property": "band gap", "method": {"name": "HSE06, without phonons or spin–orbit coupling, but for the values that name the coupling", "program": "dft", "known_error": "In our tests on 44 magnetic insulators of 3d metals, HSE06 missed the measured gap, mostly an edge of absorption, by 0.7 eV on average, and was usually too wide."}, "notes": ["The least direct gap is taken within one spin.", "Excitations within a partly filled d shell can absorb light far below this gap.", "That is with the moments along c, and is only an estimate, since a magnet's band edges may be other states in the two methods.", "Coordinates of k are in the reciprocal axes of the conventional cell.", "The remaining notes are on the crystal's structure and ground state.", "r²SCAN+rVV10 can choose the wrong magnetic order, or give one to a crystal that really has none."], "caution": "The crystal's structure or ground state is in some doubt; see the notes after the results.", "structure": {"cell": {"a": 4.57, "b": 4.637, "c": 6.484, "alpha": 98.43, "beta": 90.54, "gamma": 99.47}, "sites": [["Cu", "1a", 0, 0, 0], ["Sn", "1b", 0, 0, 0.5], ["H", "2i", 0.2585, 0.55, 0.851], ["F", "2i", 0.195, 0.1773, 0.2552], ["F", "2i", 0.2215, 0.2703, 0.7469], ["F", "2i", 0.2842, 0.7274, 0.9633], ["F", "2i", 0.2788, 0.7375, 0.5046]], "relaxed_in": "r²SCAN+rVV10", "starting_structure": "a calculated one from the Alexandria database"}, "values": {"band_gap_eV": 5.12, "gap_type": "indirect", "valence_top_at": "zone-boundary point k = (0.5, 0, 0)", "conduction_bottom_at": "zone-boundary point k = (0, 0, 0.5)", "least_direct_gap_eV": 5.21, "least_direct_gap_at": "zone-boundary point k = (0, 0, 0.5)", "band_gap_with_spin_orbit_eV": 5.11, "sizes_of_the_largest_moments_within_atomic_spheres_μB": {"Cu": 0.83}}, "ground_state": {"method": "r²SCAN+rVV10", "program": "dft", "energy_above_hull_meV_per_atom": 69, "band_gap_eV": 1.7, "band_gap_with_spin_orbit_eV": 1.69, "magnetic_order": "ferromagnetic", "kind_of_order_is_decided_in_this_method": false}, "notes_on_the_results": {"notes": ["Both edges belong to the minority spin.", "The gap with spin–orbit coupling is HSE06's, less the 0.01 eV that the coupling takes from the gap in r²SCAN+rVV10 on this structure.", "The remaining notes are on the crystal's structure and ground state.", "The magnetic order is undecided, since the lowest states are too close to rank with confidence."]}, "run_times": {"this_property": ["HSE06 single point with band energies (12 atoms, 60 k-points, bands at 7 k-points, spin-polarised): 33 s on 16 vCPUs (Intel Xeon)."]}}